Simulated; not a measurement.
{"formula": "Ba2Nb2O7", "space_group": "Cmc2_1", "property": "point defect", "of": {"defect": "N on O's site", "site": ["O", "4a", 0, 0.1527, 0.9833]}, "method": {"name": "HSE06 supercell at one k-point, with the atoms held where r²SCAN left them after a search in PBEsol, and corrected for its size", "program": "VASP 6.6.1, with our DFT code for the band gap and the permittivities, and pydefect 0.10.1 for the correction"}, "notes": ["Each charge's spin was chosen at a k-point that splits degenerate levels, and in PBEsol unless another came close there, so a higher one may be the true one. Only the nearest neighbours are listed, so longer bonds may be left out.", "In such a compound of Nb, HSE06's gap may be too wide as well as too narrow, and the levels' depths err with it.", "The remaining notes are on the crystal's structure and ground state.", "In a wide-gap oxide of Ti, V, Nb, Ta, Mo or W, the gap in r²SCAN is typically 0 to 15% below the measured edge of absorption, by our tests."], "caution": "Some of these results are doubtful; see the notes after them.", "values": {"host_band_gap_eV": 4.26, "stable_charges": null, "transition_levels": [{"charges": "+3/+2", "above_valence_band_eV": 1.2, "below_conduction_band_eV": 3.06}, {"charges": "+2/0", "above_valence_band_eV": null, "below_conduction_band_eV": null}, {"charges": "0/-1", "above_valence_band_eV": 1.88, "below_conduction_band_eV": 2.38}]}, "structure": {"cell": {"a": 4.018, "b": 27.277, "c": 6.019}, "sites": [["Ba", "4a", 0, 0.0514, 0], ["Ba", "4a", 0, 0.2008, 0.4276], ["Nb", "4a", 0, 0.3364, 0.451], ["Nb", "4a", 0, 0.4389, 0.9934], ["O", "4a", 0, 0.0531, 0.5242], ["O", "4a", 0, 0.1527, 0.9833], ["O", "4a", 0, 0.2873, 0.6632], ["O", "4a", 0, 0.2968, 0.2116], ["O", "4a", 0, 0.3906, 0.7828], ["O", "4a", 0, 0.403, 0.2788], ["O", "4a", 0, 0.4941, 0.7899]], "relaxed_in": "r²SCAN", "starting_structure": "a guess, made by putting other elements into another crystal's structure, and relaxing or resizing it with learned potentials"}, "ground_state": {"method": "r²SCAN", "program": "our DFT code", "energy_above_hull_meV_per_atom": 10, "magnetic_order": "none"}, "notes_on_the_results": {"notes": ["Charges from +3 to −1 were calculated, in a supercell of 88 atoms whose images lie 10.0 Å apart. There, at one mean-value k-point, away from Γ, VASP relaxed 20 defect structures with PBEsol, and then, with r²SCAN, the best at each charge that the defect held. A relaxation stops, often at its first step in the second functional, once it is predicted to gain under 4 meV more in the first or 8 meV in the second, and that gain is counted. One that runs out of steps may have up to 50 meV left. The size correction (after Kumagai and Oba) uses a static permittivity of 25 to 195 by axis. Of three sites it is on the one that is lowest at a charge of −1, by 0.12 and 0.40 eV in PBEsol. Its other charges were started only there, and on another site its levels may differ. Of the seven sites that O has, only three were calculated.", "VASP then ran HSE06 on five of the defect's structures and on the perfect cell, with the atoms held. Those are the states that were stable in r²SCAN or might become so, and the hybrid hasn't tested any other charge. The valence-band top is the perfect cell's highest level, moved by r²SCAN's step from its k-point to the true top, and the gap of 4.3 eV is HSE06's by our DFT code.", "The study in r²SCAN has these doubts. The closed shell at a charge of +1 came out unstable beside a stable open one, from whose structure it wasn't started. So a lower form or spin of it may have been missed, and its energy and levels aren't settled. The hybrid ran only on its structures, so a level beside a charge of +1 isn't settled here either.", "As the Fermi level rises through the gap, the defect's charge seems to go from +3 to +2, then 0, then −1. (+3/+2) lies 1.20 eV above the valence-band top and 3.06 eV below the conduction-band bottom. (+2/0) isn't settled, and came out 1.71 eV above the valence-band top and 2.54 eV below the conduction-band bottom. It takes more than one electron at once (negative U), and there the charge +1 lies 0.45 eV higher. (0/−1) lies 1.88 eV above the valence-band top and 2.38 eV below the conduction-band bottom.", "Counting from the valence-band top, the study from r²SCAN's energies, in the same gap, has (+3/+2) at 1.26 eV; (+2/0) at 1.62 eV; (0/−1) at 1.91 eV. Not all of that study's levels are settled.", "At a charge of −1, it has 2 Nb at 1.97 Å and 2 Ba at 2.77 to 2.97 Å, where O had 2 Nb at 2.04 Å and 2 Ba at 2.77 to 2.98 Å. At a charge of 0, with one unpaired electron and 62% of the atoms' spin on one N, it has 2 Nb at 2.09 Å and 2 Ba at 2.85 to 3.14 Å, where O had 2 Nb at 2.04 Å and 2 Ba at 2.77 to 2.98 Å. At a charge of +2, with one unpaired electron and 85% of the atoms' spin on one N and one O, it has 1 O at 1.36 Å, 1 Nb at 2.14 Å and 1 Ba at 2.90 Å, where O had 2 Nb at 2.04 Å and 2 Ba at 2.77 to 2.98 Å (of which 1 Ba is now 3.29 Å away and 1 Nb is now 2.27 Å away), and one O atom has moved 1.4 Å towards the defect's site. At a charge of +3, with two unpaired electrons and 86% of the atoms' spin on one N and one O, it has 1 O at 1.27 Å and 1 Ba at 2.84 Å, where O had 2 Nb at 2.04 Å and 2 Ba at 2.77 to 2.98 Å (of which 1 Ba is now 3.70 Å away and 2 Nb are now 2.28 to 2.36 Å away), and lies 0.5 Å off the site, and one O atom has moved 1.4 Å towards the defect's site.", "At a charge of +3, HSE06 leaves a force of 1.1 eV/Å, net of any in the perfect cell, on an atom, so that state might gain up to some tenths of an eV by relaxing."], "on_the_method": {"known_error": "Only two deep acceptors' levels were checked, which were 0.06 and 0.13 eV deeper than measured."}}, "run_times": {"this_property": ["Our DFT code, r²SCAN single point (22 atoms, 40 k-points): 19 s on 4 vCPUs (AMD EPYC).", "Our DFT code, HSE06 single point (22 atoms, 36 k-points): 82 s on 16 vCPUs (AMD EPYC).", "Our DFT code, r²SCAN single point with band energies (22 atoms, 100 k-points, bands at 4 k-points): 35 s on 4 vCPUs (AMD EPYC).", "Our DFT code, r²SCAN DFPT Γ-point phonons, permittivity and Born charges with their ground state (22 atoms, 40 k-points, further k-points of its own for the field's response): 1.8 min on 16 vCPUs (AMD EPYC).", "Our DFT code, r²SCAN DFPT Γ-point phonons with their ground state (22 atoms, 120 k-points): 3.3 min on 16 vCPUs (AMD EPYC).", "pydefect, finite-size charge corrections, 25 runs: 2 to 4 s each on 4 vCPUs, summing to 74 s.", "Its runs, timed or not, include those on the perfect crystal, and the semilocal search for the defect's structures."]}}